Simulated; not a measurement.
{"formula": "Ca2La2MgTi3O12", "space_group": "P1", "property": "spin–orbit splittings at the band edges", "method": {"name": "r²SCAN with spin–orbit coupling", "program": "dft", "known_error": "In our tests on 11 semiconductors with no atom heavier than tellurium, r²SCAN's split-off energies were typically 5% under the measured ones (in Carrier and Wei, arXiv:cond-mat/0403409), while its gaps are usually too narrow, and its spin splittings have had only one test against measurement (Sakano et al., arXiv:1205.3005)."}, "notes": ["The bands, and so the gap, were made self-consistent with spin–orbit coupling, with no atom moved.", "The remaining notes are on the crystal's structure and ground state.", "The gap in r²SCAN is typically 20 to 30% too narrow, by our tests."], "caution": "The crystal's structure or ground state is in some doubt; see the notes after the results.", "values": {"r²SCAN_gap_without_the_coupling_eV": 2.68, "r²SCAN_gap_with_the_coupling_eV": 2.67, "valence_top_at": "Γ", "conduction_bottom_at": "Γ", "valence_spin_splitting_meV": 0, "valence_spin_splitting_coefficient_α_eV_Å": "under 0.05", "conduction_spin_splitting_meV": 0, "conduction_spin_splitting_coefficient_α_eV_Å": "under 0.05"}, "structure": {"cell": {"a": 5.471, "b": 5.535, "c": 7.757, "alpha": 89.87, "beta": 89.9, "gamma": 89.79}, "sites": [["Ca", "1a", 0, 0, 0], ["Ca", "1a", 0.496, 0.4152, 0.4827], ["La", "1a", 0.0098, 0.9339, 0.4813], ["La", "1a", 0.5153, 0.4963, 0.0036], ["Mg", "1a", 0.505, 0.9598, 0.2416], ["Ti", "1a", 0.0053, 0.4599, 0.244], ["Ti", "1a", 0.0151, 0.4632, 0.7406], ["Ti", "1a", 0.5139, 0.9675, 0.7452], ["O", "1a", 0.0736, 0.4408, 0.9878], ["O", "1a", 0.2115, 0.1801, 0.2764], ["O", "1a", 0.2186, 0.1783, 0.7038], ["O", "1a", 0.2862, 0.6606, 0.2832], ["O", "1a", 0.2864, 0.6674, 0.6991], ["O", "1a", 0.4233, 0.94, 0.981], ["O", "1a", 0.5734, 0.9784, 0.5029], ["O", "1a", 0.7216, 0.2417, 0.7828], ["O", "1a", 0.7271, 0.2529, 0.2081], ["O", "1a", 0.7921, 0.7446, 0.7837], ["O", "1a", 0.8045, 0.7418, 0.2008], ["O", "1a", 0.9239, 0.4716, 0.4962]], "relaxed_in": "r²SCAN", "starting_structure": "a calculated one from the Materials Project"}, "ground_state": {"method": "r²SCAN", "program": "dft", "energy_above_hull_meV_per_atom": 14, "magnetic_order": "none"}, "notes_on_the_results": {"notes": ["Without the coupling, neither edge is a threefold level that lies clear of the other bands, so no split-off energy is given.", "Spins at the valence edge: the band's two branches lie within 1 meV of each other. Near Γ they have no splitting that is linear in k, or one with a coefficient under 0.05 eV Å. The fit gives about 0.039, which is too small to be resolved here.", "Spins at the conduction edge: the band's two branches lie within 1 meV of each other. Near Γ they have no splitting that is linear in k, or one with a coefficient under 0.05 eV Å. The fit gives about 0.028, which is too small to be resolved here.", "The remaining notes are on the crystal's structure and ground state.", "Learned potentials relaxed some other structures of this formula and put them higher, and DFT didn't calculate them, so one may still be lower."]}, "run_times": {"this_property": ["r²SCAN+SOC single point with band energies (20 atoms, 36 k-points, with a search for the band edges over many further k-points): 73 s on 16 vCPUs (AMD EPYC)."]}}